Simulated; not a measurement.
{"formula": "C2H3CuN4", "space_group": "P2_1/c", "property": "spin–orbit splittings at the band edges", "method": {"name": "r²SCAN with spin–orbit coupling", "program": "dft", "known_error": "In our tests on 11 semiconductors with no atom heavier than tellurium, r²SCAN's split-off energies were typically 5% under the measured ones (in Carrier and Wei, arXiv:cond-mat/0403409), while its gaps are usually too narrow, and its spin splittings have had only one test against measurement (Sakano et al., arXiv:1205.3005)."}, "notes": ["The bands, and so the gap, were made self-consistent with spin–orbit coupling, with no atom moved.", "The crystal has an inversion, which with time reversal keeps every level twofold, so no band's spins are split.", "Coordinates of k are in the reciprocal axes of the conventional cell.", "The remaining notes are on the crystal's structure and ground state.", "The gap in r²SCAN+rVV10 is typically 20 to 30% too narrow, by our tests."], "values": {"r²SCAN_gap_without_the_coupling_eV": 2.41, "r²SCAN_gap_with_the_coupling_eV": 2.39, "valence_top_at": "zone-boundary point k = (0.5, 0, 0)", "conduction_bottom_at": "near k = (0.49, 0, −0.68)", "valence_spin_splitting_meV": 0, "valence_spin_splitting_coefficient_α_eV_Å": 0, "conduction_spin_splitting_meV": 0, "conduction_spin_splitting_coefficient_α_eV_Å": 0}, "structure": {"cell": {"a": 3.427, "b": 10.279, "c": 10.35, "beta": 97.38}, "sites": [["Cu", "4e", 0.1331, 0.1153, 0.3918], ["C", "4e", 0.0484, 0.1209, 0.7762], ["C", "4e", 0.2535, 0.2462, 0.1451], ["N", "4e", 0.0335, 0.0582, 0.6642], ["N", "4e", 0.1651, 0.1457, 0.5772], ["N", "4e", 0.1814, 0.2445, 0.7701], ["N", "4e", 0.3865, 0.134, 0.0929], ["H", "4e", 0.0371, 0.5771, 0.6368], ["H", "4e", 0.472, 0.6529, 0.4853], ["H", "4e", 0.4399, 0.5819, 0.3387]], "relaxed_in": "r²SCAN+rVV10", "starting_structure": "a measured one from the Crystallography Open Database"}, "ground_state": {"method": "r²SCAN+rVV10", "program": "dft", "energy_above_hull_meV_per_atom": 147, "magnetic_order": "none"}, "notes_on_the_results": {"notes": ["Without the coupling, neither edge is a threefold level that lies clear of the other bands, so no split-off energy is given.", "The remaining notes are on the crystal's structure and ground state.", "Its volume ends 7% smaller than in the measured structure from which it began. The calculation leaves out thermal and zero-point expansion."]}, "run_times": {"this_property": ["r²SCAN single point (40 atoms, 28 k-points): 16 s on 4 vCPUs (AMD EPYC).", "r²SCAN single point (40 atoms, 108 k-points): 14 s on 16 vCPUs (AMD EPYC).", "r²SCAN single point with band energies, 4 runs (40 atoms, 28 k-points): from 9 s (bands at 15 k-points) to 16 s (bands at 72 k-points) on 16 vCPUs (AMD EPYC), summing to 46 s.", "r²SCAN+SOC single point with band energies (40 atoms, 28 k-points, with a search for the band edges over many further k-points): 27 s on 16 vCPUs (AMD EPYC).", "Together these used 24 vCPU-minutes."]}}